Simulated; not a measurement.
{"formula": "Sr3CuRhO6", "space_group": "C2/c", "property": "a calculation that gave no result", "of": {"calculation": "magnetocrystalline anisotropy", "settings": {"functional": "r2SCAN", "self-consistent": false}}, "method": {"name": "magnetocrystalline anisotropy, for the crystal as relaxed in r²SCAN", "program": "dft"}, "notes": ["The remaining notes are on the crystal's structure and ground state.", "r²SCAN can choose the wrong magnetic order, or give one to a crystal that really has none."], "caution": "The crystal's structure or ground state is in some doubt; see the notes after the results.", "structure": {"cell": {"a": 9.214, "b": 9.7, "c": 6.709, "beta": 91.97}, "sites": [["Sr", "4e", 0, 0.1044, 0.25], ["Sr", "8f", 0.1869, 0.4249, 0.3759], ["Cu", "4e", 0, 0.6907, 0.25], ["Rh", "4c", 0.25, 0.25, 0], ["O", "8f", 0.0574, 0.3403, 0.0355], ["O", "8f", 0.1447, 0.0766, 0.9295], ["O", "8f", 0.211, 0.3167, 0.7139]], "relaxed_in": "r²SCAN", "starting_structure": "a calculated one from the Materials Project"}, "ground_state": {"method": "r²SCAN", "program": "dft", "energy_above_hull_meV_per_atom": 0, "magnetic_order": "ferrimagnetic"}, "notes_on_the_results": {"notes": ["The anisotropy is not settled, since second variation couldn't be solved, and self-consistent runs alone aren't made for an order of so low a symmetry. The finest k-mesh has 48 points, with a smearing of 0.05 eV.", "The remaining notes are on the crystal's structure and ground state.", "Without a U, the gap in r²SCAN of a compound with moments on an open d shell can be several times too narrow.", "The ground state leaves out spin–orbit coupling, which is strong on Rh, and can change or remove the moments, and with them the order and any gap."]}, "run_times": {"this_calculation": ["r²SCAN single point with force-theorem magnetic anisotropy, stopped by an error (22 atoms, 48 k-points, spin-polarised): 39 s on 16 vCPUs (AMD EPYC).", "r²SCAN single point (22 atoms, 48 k-points, spin-polarised): 28 s on 16 vCPUs (AMD EPYC).", "pymatgen, Ewald sums of magnetic dipoles: 1 s on 4 vCPUs (AMD EPYC).", "Together these used 18 vCPU-minutes."]}}